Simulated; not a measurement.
{"formula": "BaSi(PO4)2", "space_group": "C2/m", "property": "point defect", "of": {"defect": "interstitial O"}, "method": {"name": "r²SCAN supercell at one k-point, searched from several starting structures in PBEsol, corrected for its size, and set against HSE06's band edges", "program": "VASP 6.6.1, with our DFT code for the band edges and the permittivity, our DFT code for the search for higher spins, and pydefect 0.10.1 for the correction", "known_error": "This sort of defect wasn't checked systematically, but donors' levels deeper than 0.1 eV were 0.4 eV from measured ones on average, and anion vacancies' 0.6 eV; formation energies were 0.5 eV off for Schottky and Frenkel pairs, nearly all in halides, and a like calculation of neutral oxygen vacancies was 0.8 eV off."}, "notes": ["Charges from +2 to −2 were calculated, in a supercell of 96 atoms whose images lie 10.5 Å apart. There, at one mean-value k-point, away from Γ, VASP relaxed 18 defect structures with PBEsol, and then, with r²SCAN, the best at each charge that the defect held. A relaxation stops, often at its first step in the second functional, once it is predicted to gain under 4 meV more in the first or 8 meV in the second, and that gain is counted. One that runs out of steps may have up to 50 meV left. The size correction (after Kumagai and Oba) uses a static permittivity of 7.1 to 9.3 by axis.", "The remaining notes are on the crystal's structure and ground state.", "The gap in r²SCAN is typically 20 to 30% too narrow, by our tests."], "caution": "Some of these results are doubtful; see the notes after them.", "structure": {"cell": {"a": 7.902, "b": 4.974, "c": 7.658, "beta": 94.73}, "sites": [["Ba", "2a", 0, 0, 0], ["Si", "2c", 0, 0, 0.5], ["P", "4i", 0.3658, 0, 0.6909], ["O", "4i", 0.2171, 0, 0.5524], ["O", "4i", 0.3203, 0, 0.8793], ["O", "8j", 0.0233, 0.2478, 0.3348]], "relaxed_in": "r²SCAN", "starting_structure": "a calculated one from the Open Quantum Materials Database"}, "values": {"host_band_gap_eV": 7.39, "stable_charges": [1, 0, -2], "further_charges_may_be_stable": true, "transition_levels": [{"charges": "+1/0", "above_valence_band_eV": 1.29, "below_conduction_band_eV": 6.11}, {"charges": "0/-2", "above_valence_band_eV": 3.34, "below_conduction_band_eV": 4.05}], "formation_energy_with_fermi_level_at_valence_band_top_eV": {"+1": 2.02, "0": 3.3, "-1": 6.65, "-2": 9.98}, "formation_energy_with_fermi_level_in_mid_gap_eV": null, "growth_for_these_energies": {"favours_the_defect": "most", "chemical_potentials_from_elements_at_0_K_eV": {"O": -1.1}, "in_equilibrium_with": ["O₂ gas at 1000 K and 1 bar"]}, "opposite_growth": {"chemical_potentials_from_elements_at_0_K_eV": {"O": -3.32}, "in_equilibrium_with": ["elemental P", "solid SiO₂ from the Materials Project", "solid Ba₂P₂O₇ from the Materials Project"], "adds_to_formation_energy_eV": 2.22}, "unpaired_electrons": {"+1": 1, "0": 0, "-2": 0}, "capture_of_a_carrier": {"charge_before": 0, "captures": "electron", "zero_phonon_line_eV": 4.05, "relaxation_energy_eV": null, "mean_phonon_energy_meV": null, "huang_rhys_factor": null, "classical_barrier_to_nonradiative_capture_eV": null, "emission_peak_if_radiative_eV": null, "emission_width_at_300_K_eV": null}}, "ground_state": {"method": "r²SCAN", "program": "our DFT code", "energy_above_hull_meV_per_atom": 0, "magnetic_order": "none"}, "notes_on_the_results": {"notes": ["Aligned by the mean electrostatic potential, HSE06's valence-band top lies 0.87 eV below r²SCAN's, and its conduction-band bottom 0.32 eV above r²SCAN's, whose gap is 6.20 eV with the supercell's settings. Unless it is said below, a deep level stays put while those edges move, so its depth changes by that edge's shift.", "The level (0/−2) takes more than one electron at once, but there the charge −1 lies 0.01 eV higher, so near that a negative U isn't shown.", "At a charge of −2, it has 1 P at 1.51 Å, and one P atom has moved 1.0 Å towards it. At a charge of 0, it has 1 O at 1.52 Å. At a charge of +1, with one unpaired electron and 60% of the atoms' spin on one O, it has 1 O at 1.35 Å.", "From its element at 0 K, whatever else that would form, it costs 1.10 eV less.", "Where a closed shell's last filled and first empty orbitals lay close in energy and were at least partly localised, our DFT code relaxed it in r²SCAN both without spin and as a triplet. For the charge of +2, where they lay 0.07 eV apart, the triplet puts a hole into the valence band, and so isn't counted as a state of the defect; its total energy is 0.43 eV lower than the closed shell's. With the true, wider gap the defect might hold such a triplet, so the spin at +2 is unsure in r²SCAN. No state with opposed spins and no net moment was sought.", "For the charge of +2 the higher spin is passed over only for how its spread carriers are counted. With the true, wider gap the defect might hold them otherwise than in r²SCAN, and that spin might then be the lower. So the energy at a charge of +2 turns on that, and isn't settled.", "At a charge of 0 the defect can capture an electron from the conduction-band bottom, which frees 4.05 eV. The energy that the atoms then give to phonons is uncertain, since before they move the captured carrier may lie partly in a band, so it isn't given, and nor is what follows from it. Any error in HSE06's gap passes into these energies. This capture is at the level (0/−1), 3.35 eV above the valence-band top and 4.05 eV below the conduction-band bottom. That isn't among the levels above, since the state at a charge of −1 seems to miss being stable by 0.01 eV (which isn't settled) where it comes nearest. In that state, with one unpaired electron and 94% of the atoms' spin on two O, it has 1 P at 1.71 Å and 1 O at 2.02 Å.", "This method gives each carrier all of its band edge's move from r²SCAN to HSE06, or none of it, though a carrier may really take a part. Carriers that several atoms near the defect share are given none, which may leave the calculated state too low at a charge of +2 and +1. So the energy at a charge of +2 turns on that, and isn't settled.", "These numbers aren't settled, and are only for information. With the Fermi level at the valence-band top, the formation energy came out at 2.97 eV at a charge of +2.", "O₂ is taken as no richer than at 1000 K and 1 bar, and all else is at 0 K. With the Fermi level less than 2.40 eV below the conduction-band bottom its energy is below zero, so it would form until it had pushed the Fermi level back.", "Each charge's spin was chosen at a k-point that splits degenerate levels, and in PBEsol unless another came close there or a triplet was run as above, so a higher one may be the true one. Only its likeliest places were calculated, so a lower one may have been missed. Only the nearest neighbours are listed, so longer bonds may be left out. HSE06 often makes so wide a gap too narrow, by a few tenths of an eV or, in the widest, by over 2 eV, so levels may lie further from one edge or both than is given, and one just inside the true gap may be missed. The edges' error also passes into the formation energies of charged states, and of those with a shallow or localised carrier.", "At one or more charges, the potentials at the distant atoms, on which the correction for the supercell's size is aligned, disagree among themselves. So that correction is unusually uncertain there, and the values that it's likeliest to spoil aren't given."]}, "run_times": {"this_property": ["Our DFT code, r²SCAN single point (12 atoms, 64 k-points): 7 s on 4 vCPUs (AMD EPYC).", "Our DFT code, HSE06 single point with band energies (12 atoms, 36 k-points, bands at 2 k-points): 30 s on 16 vCPUs (AMD EPYC).", "Our DFT code, r²SCAN single point with band energies (12 atoms, 147 k-points, bands at 4 k-points): 12 s on 4 vCPUs (AMD EPYC).", "Our DFT code, r²SCAN DFPT Γ-point phonons, permittivity and Born charges with their ground state (12 atoms, 64 k-points, further k-points of its own for the field's response): 18 s on 16 vCPUs (AMD EPYC).", "pydefect, finite-size charge corrections, 18 runs: 2 to 4 s each on 4 vCPUs (AMD EPYC), summing to 40 s.", "Our DFT code, r²SCAN relaxation of a supercell's atoms, to compare its spins, 2 runs (97 atoms, 1 k-point, 4 steps): 3.6 min and 8.2 min (spin-polarised) on 4 vCPUs (Intel Xeon).", "Its runs, timed or not, include those on the perfect crystal, and any on an element, but not those behind its hull of competing phases."]}}